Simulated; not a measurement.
{"formula": "YNb2Ir2", "space_group": "I4/mmm", "property": "plasma frequency and Fermi velocity", "method": {"name": "r²SCAN", "program": "The DFT code and BoltzTraP2 26.3.1", "known_error": "In our tests on 28 metals, its plasma frequencies missed the measured ones by 13% in the median and were mostly too high, most of all in the magnets Fe and FeSn, at 1.7 and 2.6 times the measured."}, "notes": ["BoltzTraP2 interpolated the bands from 180 irreducible k-points. The sums over the Fermi surface are at 300 K, without spin–orbit coupling. The plasma frequency is Drude's, unscreened. All electrons are taken to have one mean free path λ, which isn't calculated. Correlations that make electrons heavier are left out."], "values": {"plasma_frequency_eV": 4.2, "rms_fermi_velocity_1e5_m_per_s": 4.57, "resistivity_times_mean_free_path_1e-16_ohm_m2": 13.8, "lowest_plasma_frequency_eV": 3.81, "highest_plasma_frequency_eV": 4.38, "resistivity_times_mean_free_path_along_best_axis_1e-16_ohm_m2": 13.0, "resistivity_times_mean_free_path_along_worst_axis_1e-16_ohm_m2": 16.0}, "structure": {"cell": {"a": 4.425, "c": 10.454}, "sites": [["Y", "2a", 0, 0, 0], ["Nb", "4d", 0, 0.5, 0.25], ["Ir", "4e", 0, 0, 0.3754]], "relaxed_in": "r²SCAN", "starting_structure": "a calculated one from the Alexandria database"}, "ground_state": {"method": "r²SCAN", "program": "dft", "energy_above_hull_meV_per_atom": 69, "magnetic_order": "none"}, "notes_on_the_results": {"notes": ["The plasma frequency is 4.38 eV in the ab plane and 3.81 along c, with a root mean square of 4.20. On their own k-mesh, these sums have 0.66 states per eV and atom at the Fermi level.", "The resistivity times λ is 13.0 × 10⁻¹⁶ Ω m² in the ab plane and 16.0 along c, with a harmonic mean of 13.8."]}, "run_times": {"this_property": ["r²SCAN single point with band energies, 3 runs (5 atoms, 512 k-points): from 8 s (bands at 89 k-points) to 24 s (bands at 320 k-points) on 4 vCPUs, summing to 41 s.", "BoltzTraP2, band interpolation and Boltzmann transport, 2 runs (5 atoms, 4 bands): 4 s (89 irreducible k-points) and 5 s (180 irreducible k-points) on 4 vCPUs (AMD EPYC).", "Together these used 3.3 vCPU-minutes."]}}